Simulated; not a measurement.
{"formula": "Rb4Ge(P2Se6)2", "space_group": "Pca2_1", "property": "the gap, split-off energies, and Rashba and valley splittings of an insulator", "method": {"name": "a study of the band edges with spin–orbit coupling, starting from the crystal as relaxed in r²SCAN+rVV10", "program": "dft", "settings": {"functional": "r2SCAN"}, "run_in": "r²SCAN with spin–orbit coupling", "as_run": ["The DFT code calculated the crystal again in r²SCAN with spin–orbit coupling, self-consistently and with no atom moved."], "in_general": "The DFT code finds the band edges self-consistently with spin–orbit coupling, on the ground state's structure. A Rashba or other linear coefficient is half the slope at which the spins' branches part, from where time reversal joins them. In r²SCAN, split-off energies lie typically 5% under the measurements in Carrier and Wei (arXiv:cond-mat/0403409). One giant Rashba splitting matches Sakano's photoemission (arXiv:1205.3005). The gaps are too narrow. The DFT code gives the levels and spins. Our own scripts take their differences and slopes, and take the crystal field out of a split-off energy by Hopfield's model."}, "notes": ["The DFT code calculated the crystal again in r²SCAN with spin–orbit coupling, self-consistently and with no atom moved."], "values": {"band_gap_with_spin–orbit_coupling_in_r²SCAN_in_eV": 1.64, "split-off_energy_of_the_valence_edge_in_r²SCAN_in_eV": null, "spin_splitting_at_the_valence_edge_in_r²SCAN_in_meV": 23, "linear_coefficient_of_the_valence_edge's_spin_splitting_in_r²SCAN_in_eV_Å": 0.23, "share_of_Rashba's_pattern_in_the_valence_edge's_spins_in_r²SCAN_in_%": 25, "share_of_the_valence_edge's_spins_on_one_axis_in_r²SCAN_in_%": 93, "overall_share_of_the_valence_edge's_spins_on_one_axis_in_r²SCAN_in_%": 93, "split-off_energy_of_the_conduction_edge_in_r²SCAN_in_eV": null, "spin_splitting_at_the_conduction_edge_in_r²SCAN_in_meV": 18, "linear_coefficient_of_the_conduction_edge's_spin_splitting_in_r²SCAN_in_eV_Å": null, "share_of_Rashba's_pattern_in_the_conduction_edge's_spins_in_r²SCAN_in_%": null, "share_of_the_conduction_edge's_spins_on_one_axis_in_r²SCAN_in_%": null, "overall_share_of_the_conduction_edge's_spins_on_one_axis_in_r²SCAN_in_%": null, "valley_splitting_of_the_valence_edge_in_r²SCAN_in_meV": 0}, "structure": {"cell": {"a": 14.108, "b": 7.304, "c": 24.288}, "sites": [["Rb", "4a", 0.0272, 0.2055, 0], ["Rb", "4a", 0.1218, 0.3158, 0.4004], ["Rb", "4a", 0.1632, 0.6947, 0.1292], ["Rb", "4a", 0.1789, 0.6843, 0.7735], ["Ge", "4a", 0.0829, 0.1524, 0.6938], ["P", "4a", 0.0486, 0.7529, 0.3063], ["P", "4a", 0.0981, 0.1924, 0.8422], ["P", "4a", 0.1094, 0.3597, 0.5617], ["P", "4a", 0.2139, 0.1284, 0.5757], ["Se", "4a", 0.0153, 0.7312, 0.0193], ["Se", "4a", 0.0547, 0.9685, 0.237], ["Se", "4a", 0.0598, 0.4866, 0.2687], ["Se", "4a", 0.0701, 0.4455, 0.6505], ["Se", "4a", 0.0951, 0.9327, 0.8819], ["Se", "4a", 0.1164, 0.9285, 0.6259], ["Se", "4a", 0.1347, 0.4289, 0.8898], ["Se", "4a", 0.1489, 0.8207, 0.3684], ["Se", "4a", 0.1721, 0.2138, 0.1284], ["Se", "4a", 0.1872, 0.5803, 0.5251], ["Se", "4a", 0.1975, 0.1891, 0.7648], ["Se", "4a", 0.246, 0.0159, 0.4974]], "relaxed_in": "r²SCAN+rVV10", "starting_structure": "a measured one from the Crystallography Open Database"}, "notes_on_the_results": {"notes": ["Band gap with the coupling: 1.64 eV, indirect, from a point near k = (0, 0.08, 0) to a point near k = (0, 0.17, 0), against 1.69 eV without it. At the valence edge's k-point the direct gap is only 9.0 meV wider. Here k is in the reciprocal axes of the conventional cell.", "Without the coupling, neither edge is a threefold level that lies clear of the other bands, so no split-off energy is given.", "Spins at the valence edge: the band's two branches lie 23 meV apart. The edge lies 0.072 Å⁻¹ from Γ, where time reversal makes them meet, and 6.8 meV higher than the band there. Near Γ they part by 2αk, with a linear coefficient α of 0.23 eV Å along [0 1 0], 0.05 along [1 0 0], and next to nothing at right angles to both. The spins keep mostly to one axis, along [1 0 0]. Their component along it makes up 93% of their squared length, with each direction of k weighted by its splitting squared. Rashba's pattern makes up 25% of the spins' squared length, with the same weights.", "Spins at the conduction edge: the band's two branches lie 18 meV apart. The edge lies 0.143 Å⁻¹ from Γ, where time reversal makes them meet, and 21 meV lower than the band there. That is more than the splitting, so the edge has been moved by something else, and no linear coefficient describes it. Close to Γ the band's branches part by 2αk, with α of 0.12 eV Å along [0 1 0], 0.09 along [1 0 0], and next to nothing at right angles to both, which doesn't count as the edge's."]}, "run_times": {"this_calculation": ["r²SCAN single point, 2 runs (84 atoms): 1.8 min (6 k-points) and 4.8 min (16 k-points) on 16 vCPUs (Intel Xeon).", "r²SCAN single point with band energies, 3 runs (84 atoms, 6 k-points): from 3.2 min (bands at 27 k-points) to 7.0 min (bands at 49 k-points) on 16 vCPUs, summing to 14 min.", "r²SCAN+SOC single point with band energies (84 atoms, 6 k-points, with a search for the band edges over many further k-points): 77 min on 16 vCPUs (Intel Xeon).", "Together these used 26 vCPU-hours."]}}